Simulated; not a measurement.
{"formula": "Ag3Sn2Ge3P6", "space_group": "I-43m", "property": "point defect", "of": {"defect": "Si on P's site"}, "method": {"name": "HSE06 supercell at one k-point, with the atoms held where r²SCAN left them after a search in PBEsol, and corrected for its size", "program": "VASP 6.6.1, with our DFT code for the band gap and the permittivities, and pydefect 0.10.1 for the correction", "known_error": "Only two deep acceptors' levels were checked, which were 0.06 and 0.13 eV deeper than measured."}, "notes": ["Charges from +1 to −1 were calculated, in a supercell of 56 atoms whose images lie 10.5 Å apart. There, at one mean-value k-point, away from Γ, VASP relaxed eight defect structures with PBEsol, and then, with r²SCAN, the best at each charge that the defect held. A relaxation stops, often at its first step in the second functional, once it is predicted to gain under 4 meV more in the first or 8 meV in the second, and that gain is counted. One that runs out of steps may have up to 50 meV left. The size correction (after Kumagai and Oba) uses a static permittivity of 19.5, from our DFT code's perturbation theory with r²SCAN. That functional gives this crystal a direct gap of only 0.35 eV, so the permittivity is a rough one, from a coarse k-mesh that avoids the points of high symmetry.", "Only the nearest neighbours are listed, so longer bonds may be left out.", "A shallow level's depth isn't the hybrid's own, since the model takes its mass and permittivity from the study in r²SCAN."], "caution": "Some of these results are doubtful; see the notes after them.", "structure": {"cell": {"a": 10.541}, "sites": [["Ag", "12e", 0.1941, 0, 0], ["Sn", "8c", 0.2064, 0.2064, 0.2064], ["Ge", "12d", 0.25, 0.5, 0], ["P", "24g", 0.1253, 0.1253, 0.6341]], "relaxed_in": "r²SCAN", "starting_structure": "a measured one from the Crystallography Open Database"}, "values": {"host_band_gap_eV": 0.5, "stable_charges": [0, -1], "transition_levels": [{"charges": "0/-1", "above_valence_band_eV": 0.02, "below_conduction_band_eV": 0.48, "kind": "shallow acceptor"}]}, "ground_state": {"method": "r²SCAN", "program": "our DFT code", "energy_above_hull_meV_per_atom": 0, "magnetic_order": "none"}, "notes_on_the_results": {"notes": ["VASP then ran HSE06 on two of the defect's structures and on the perfect cell, with the atoms held. Those are the states that were stable in r²SCAN or might become so, and the hybrid hasn't tested any other charge. The valence-band top is the perfect cell's highest level, moved by r²SCAN's step from its k-point to the true top, and the gap of 0.5 eV is HSE06's by our DFT code. These values leave out spin–orbit coupling, which hardly changes the ground state's gap.", "As the Fermi level rises through the gap, the defect's charge goes from 0 to −1. (0/−1) is shallow: no deeper state of its hole was found, and a hydrogen-like model with a calculated band mass of 0.64 free-electron masses binds it by roughly 0.023 eV. No positive state was found to be stable in the gap.", "Counting from the valence-band top, the study from r²SCAN's energies, in the same gap, has (0/−1) shallow, about 0.023 eV from the valence-band top by a hydrogen-like model.", "At a charge of −1, it has 2 Ge at 2.38 Å, 1 Ag at 2.53 Å and 1 Sn at 2.62 Å, where P had 2 Ge at 2.34 Å, 1 Ag at 2.60 Å and 1 Sn at 2.62 Å.", "In HSE06 some of the charge is in a band at a charge of 0, so that state is left out.", "These further numbers aren't settled. A state at a charge of 0 isn't counted, since some of the charge is in a band. If it is counted, then by HSE06's own states, at 0 and −1, (0/−1) lies 0.24 eV below the conduction-band bottom. The energy of so spread a hole depends on the cell. At its one k-point, the perfect crystal's highest filled level lies 0.02 eV below the valence-band top, and the hole gains up to 0.11 eV by exchange with itself.", "The remaining notes are on the crystal's structure and ground state.", "The ground state's band edges weren't searched for again with spin–orbit coupling, so its gap with that may be too wide.", "In r²SCAN, a gap as narrow as this crystal's is often half the real one, or less."]}, "run_times": {"this_property": ["Our DFT code, r²SCAN single point (28 atoms, 3×3×3 k-mesh): 25 s on 4 vCPUs (AMD EPYC).", "Our DFT code, HSE06 single point with band energies (28 atoms, 3×3×3 k-mesh, bands at 4 k-points): 2.5 min on 32 vCPUs (AMD EPYC).", "Our DFT code, r²SCAN single point with band energies (28 atoms, 32 k-points, bands at 4 k-points): 43 s on 4 vCPUs (AMD EPYC).", "Our DFT code, r²SCAN DFPT permittivity and Born charges with their ground state (28 atoms, 3×3×3 k-mesh): 13 min on 16 vCPUs (AMD EPYC).", "Our DFT code, r²SCAN DFPT Γ-point phonons with their ground state (28 atoms, 3×3×3 k-mesh): 43 min on 16 vCPUs (AMD EPYC).", "pydefect, finite-size charge corrections, 8 runs: 2 to 3 s each on 4 vCPUs, summing to 17 s.", "Its runs, timed or not, include those on the perfect crystal, and the semilocal search for the defect's structures."]}}